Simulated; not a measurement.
{"formula": "BiVO4", "space_group": "I4_1/amd", "property": "thermal expansion", "method": {"name": "the quasi-harmonic approximation to first order (Grüneisen's relation), by finite displacements in r²SCAN", "program": "The DFT code for the forces and stresses, with our own scripts for the phonons and their sums", "known_error": "In our test of r²SCAN on 31 insulators without moments, mostly simple and all bonded in three dimensions, which left out unsettled results, the mean coefficient near 300 K was typically 9% from the measured one, and nine in ten were within 20%."}, "notes": ["Wavevectors q are in the reciprocal axes of the conventional cell.", "The vibrations are calculated without spin–orbit coupling, which can shift them with such heavy atoms.", "The remaining notes are on the crystal's structure and ground state.", "With spin–orbit coupling a gap in r²SCAN is usually too narrow, so it needn't be nearer the real one than the gap without."], "caution": "Some of these results are doubtful; see the notes after them.", "values": {"mean_linear_expansion_at_300_K_1e-6_per_K": null}, "structure": {"origin_choice": 2, "cell": {"a": 7.303, "c": 6.441}, "sites": [["Bi", "4a", 0, 0.75, 0.125], ["V", "4b", 0, 0.25, 0.375], ["O", "16h", 0, 0.0689, 0.2059]], "relaxed_in": "r²SCAN", "starting_structure": "a measured one from the Crystallography Open Database"}, "ground_state": {"method": "r²SCAN", "program": "dft", "energy_above_hull_meV_per_atom": 0, "magnetic_order": "none"}, "notes_on_the_results": {"notes": ["The expansion isn't settled, since at the wavevectors that were sampled some modes change so steeply with strain that by 300 K the terms which this first-order theory leaves out are large. The mode most at fault lies at 53 cm⁻¹, with 75% of its kinetic energy on Bi, and has a Grüneisen parameter of 27.7. Taken at face value it gives a mean linear coefficient of 22.3 × 10⁻⁶/K. The numbers that follow may be far off, and aren't counted as results. The phonons are frozen waves at one special wavevector, in a supercell of 24 atoms, with the crystal pulled and pushed by up to 0.8%. The wavevectors were chosen by the learned potentials PET-OMAD and PET-MAD, which give 9.3 and 10.8 × 10⁻⁶/K for the mean coefficient at 300 K, on structures that the potentials relaxed and DFT didn't.", "At 300 K the mean linear coefficient is 22.3 × 10⁻⁶/K: 23.8 across c and 19.5 along c. The mean coefficient is 20.2 at 100 K, 21.7 at 200 K, 22.7 at 400 K, 23.0 at 500 K and 23.3 at 700 K. By 1000 K its length along an axis has changed by over 1.7%, beyond which this first-order theory isn't trusted. At face value, and if the crystal stays solid, it gives 23.4 at 1000 K, 23.5 at 1300 K and an average of 23.1 from 300 to 1000 K, which isn't counted as a result. The modes and the stiffness are kept as at 0 K, so above 300 K a real crystal's coefficient usually rises further than these do.", "At 300 K the coefficient is the mean Grüneisen parameter, 3.53, times the heat capacity, 2.24 J/(K cm³), over three times the bulk modulus, 118.1 GPa by Reuss's bound, all at the volume that zero-point motion gives at 0 K. The first two multiply to the thermal pressure coefficient, by which the pressure rises at fixed volume: 7.92 MPa/K. The full quasi-harmonic approximation, which lets the crystal soften as it swells, runs away by 300 K. Here the full approximation takes each frequency as a straight line in the strain. In our test on seven cubic crystals, a fifth to a third of its rise over the first-order value came from that simplification.", "The lowest third of the modes, at 85 cm⁻¹ on average and with 48% of their kinetic energy on Bi, have a Grüneisen parameter of 7.41, and add 19.7 × 10⁻⁶/K to the mean coefficient. For the middle third (244 cm⁻¹, 88% on O) those are 0.76 and 1.8, and for the highest (671 cm⁻¹, 76% on O) 0.64 and 0.8. Each parameter may be off by 0.4 or more. Modes with a negative Grüneisen parameter cancel 5% of what the rest adds.", "If the cell were held, the thermal pressure would grow by 7.60 across c and 9.73 along c, in MPa/K. The compliances that turn that into strain, at the volume of 0 K, are S₁₁ + S₁₂ = 5.32, S₁₃ = −1.71 and S₃₃ = 4.68 per TPa.", "Zero-point motion changes the static crystal's volume by +0.58%, and warming to 300 K by a further +1.72%, which makes 14.65 Å³ per atom. That takes the bulk modulus from the static crystal's 121.1 GPa to 107.6. The heat capacity at 300 K is 19.4 J/(K·mol of atoms) at constant volume, and 20.8 at constant pressure.", "The calculated modes' frequencies follow, in cm⁻¹ at the volume of 0 K, with each one's Grüneisen parameter under an even pressure in brackets. At the zone-boundary point q = (0, 0, 1): 2 × 32 (5.55), 2 × 54 (27), 2 × 64 (3.84), 2 × 69 (9.22), 2 × 136 (−0.13), 2 × 154 (−1.84), 2 × 159 (2.20), 2 × 174 (0.88), 2 × 223 (1.92), 2 × 280 (−0.40), 2 × 289 (−0.47), 2 × 341 (0.18), 2 × 379 (0.46), 2 × 439 (0.52), 2 × 735 (0.83), 2 × 763 (0.74), 2 × 845 (0.91), 2 × 865 (0.78).", "In DFT the crystal has no imaginary mode at the wavevectors that were calculated for these numbers, near the volume that zero-point motion gives it. It is stable throughout the zone in the learned potentials PET-OMAD, PET-MAD and PET-OMat, on structures that the potentials relaxed and DFT didn't. Left out are defects, melting and other changes of phase, and any anharmonicity beyond the modes' shift with strain.", "A separate calculation of its harmonic spectrum, by frozen waves, found no imaginary mode at its own wavevectors.", "The remaining notes are on the crystal's structure and ground state.", "Without spin–orbit coupling, a wide gap in r²SCAN of an oxide of Bi is typically within about 10% of the measured edge of absorption."]}, "run_times": {"this_property": ["The learned potential PET-OMAD, relaxation, and quasi-harmonic phonons in supercells (12-atom unit cell): 99 s on 4 vCPUs (AMD EPYC).", "The learned potential PET-MAD, relaxation, and quasi-harmonic phonons in supercells (12-atom unit cell): 1.7 min on 4 vCPUs (AMD EPYC).", "The learned potential PET-OMat, relaxation, and quasi-harmonic phonons in supercells (12-atom unit cell): 2.3 min on 4 vCPUs (AMD EPYC).", "r²SCAN single point, 10 runs (12 atoms, 5×5×5 k-mesh): 6 to 13 s each on 4 vCPUs, summing to 83 s.", "r²SCAN single point, 4 runs (12 atoms, 5×5×5 k-mesh): 10 to 12 s each on 4 vCPUs (Intel Xeon), summing to 43 s.", "r²SCAN single point, 12 runs (24 atoms, 48 k-points): 14 to 27 s each on 16 vCPUs (Intel Xeon), summing to 3.9 min.", "Together these used 94 vCPU-minutes."]}}